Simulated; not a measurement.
{"formula": "Sc2Pd3Ag4", "space_group": "C2/m", "property": "electric field gradients and quadrupole couplings", "method": {"name": "r²SCAN", "program": "our DFT code", "known_error": "In our tests on 74 crystals, 83 quadrupole couplings of various elements lay typically 10% from the measured ones, and within 25% four times in five, though small ones can be far off."}, "notes": ["The gradients are for atoms at rest. Vzz is the tensor's principal value of largest size. A coupling is the size of eQVzz/h, for the isotope's tabulated quadrupole moment Q (Stone, IAEA, INDC(NDS)-0833, 2021). A site's number counts its element's sites in the structure's order."], "caution": "Some of these results are doubtful; see the notes after them.", "structure": {"cell": {"a": 9.55, "b": 4.019, "c": 8.655, "beta": 113.55}, "sites": [["Sc", "4i", 0.3307, 0, 0.7656], ["Pd", "2a", 0, 0, 0], ["Pd", "4i", 0.3313, 0, 0.4404], ["Ag", "4i", 0.0005, 0, 0.336], ["Ag", "4i", 0.3339, 0, 0.1089]], "relaxed_in": "r²SCAN", "starting_structure": "a calculated one from the Alexandria database"}, "values": {"sites": {"Sc": {"Vzz_1e21_V_per_m2": 1.29, "asymmetry": 0.32, "Vzz_axis": "at 89° to its shortest bond (to Pd)", "isotope": "45Sc", "quadrupole_coupling_size_MHz": 6.86, "highest_NQR_line_MHz": 1.45}, "Pd1": {"Vzz_1e21_V_per_m2": -12.1, "asymmetry": 0.16, "isotope": "105Pd", "quadrupole_coupling_size_MHz": 194, "highest_NQR_line_MHz": 57.8}, "Pd2": {"Vzz_1e21_V_per_m2": -6.24, "asymmetry": 0.62, "isotope": "105Pd", "quadrupole_coupling_size_MHz": 99.6, "highest_NQR_line_MHz": 28.0}, "Ag1": {"Vzz_1e21_V_per_m2": -2.34, "asymmetry": 0.51}, "Ag2": {"Vzz_1e21_V_per_m2": 1.39, "asymmetry": 0.68}}}, "ground_state": {"method": "r²SCAN", "program": "our DFT code", "energy_above_hull_meV_per_atom": 59, "magnetic_order": "none"}, "notes_on_the_results": {"notes": ["The gradient at Pd1 and Pd2 is what is left of large parts that cancel. In our repeats of gradients over 0.3 × 10²¹ V/m² that passed our other checks, our DFT code's and VASP's sizes differed by over a quarter at 3 of 36 sites of Pd and 12 of 55 of Pt.", "At Pd1, Pd2, Ag1 and Ag2, a coarser mesh of k-points may change the gradient by up to a quarter, or by 0.04 × 10²¹ V/m² where it is small."]}, "run_times": {"this_property": ["Our DFT code, r²SCAN single point with electric field gradients, 2 runs (9 atoms): 26 s (1,512 k-points) and 61 s (2,560 k-points) on 16 vCPUs (Intel Xeon)."]}}